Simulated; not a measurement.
{"formula": "LiNbO3", "space_group": "R3c", "property": "the electronic and static permittivities, Born charges and optical vibrations at Γ", "method": {"name": "the dielectric response, starting from the crystal as relaxed in revPBE", "program": "our DFT code", "run_in": "revPBE", "as_run": ["Our DFT code calculated the response to a field and the vibrations at Γ by perturbation theory in revPBE, for the relaxed crystal."], "by_quantity": ["birefringence: revPBE, of the electrons alone, at long wavelengths; in size", "refractive index: revPBE, of the electrons alone, at long wavelengths"], "in_general": "Perturbation theory gives the electronic permittivity and, except in most magnets, the Born charges. Where it can't take the ground state's functional, another stands in. Harmonic vibrations give the ions' part. Against measurements, r²SCAN's electronic permittivity was typically 5% off (HSE06's 2%), at worst 31% high or 66% low, and the top frequency 3%. Across 120 crystals, r²SCAN's static permittivity was typically 4% off below 20, and 21% above. Our DFT code gives the electrons' response and force constants. A repeat uses VASP. Our own scripts take slopes where runs give only forces or Berry phases, impose symmetry and sum rules, find the modes, and apply Gonze and Lee's formulas."}, "notes": ["Our DFT code calculated the response to a field and the vibrations at Γ by perturbation theory in revPBE, for the relaxed crystal."], "structure": {"cell": {"a": 5.241, "c": 14.139}, "sites": [["Li", "6a", 0, 0, 0], ["Nb", "6a", 0, 0, 0.2195], ["O", "18b", 0.0503, 0.3405, 0.2812]], "relaxed_in": "revPBE", "starting_structure": "a measured one from the Crystallography Open Database"}, "values": {"electronic_permittivity": 5.09, "static_permittivity": 34.7, "refractive_index": 2.255, "birefringence": 0.087, "lowest_optical_vibration_at_Γ_in_cm⁻¹": 141, "highest_vibration_at_Γ_without_the_longitudinal_shift_in_cm⁻¹": 850, "highest_vibration_at_Γ_with_the_longitudinal_shift_in_cm⁻¹": 850}, "notes_on_the_results": {"notes": ["Electronic permittivity ε∞, with the ions held: 5.22 in the plane of a and b and 4.83 along c, with a mean of 5.09. Well below the gap and above the vibrations, the mean gives a refractive index of 2.255, and the birefringence is 0.087, with the lower index for a field along c.", "Born charges in e, as means over directions: Li +1.18, Nb +6.69, O −2.62 (principal values −5.07, −1.48 and −1.32). For a shift and a field along c they are +1.05, +6.07 and −2.37.", "Static permittivity, with the ions free and the cell held: 40.8 in the plane of a and b and 22.4 along c, with a mean of 34.7. Of the 29.6 that the ions add to the mean, 11.9 comes from the vibration at 141 cm⁻¹ (kinetic energy 74% O and 22% Nb), 5.58 from that at 244 cm⁻¹ (69% O and 27% Li) and 3.81 from that at 251 cm⁻¹ (74% O and 26% Nb). The polar vibrations' mean frequency, weighted by what each adds and taken over inverse squares, is 188 cm⁻¹.", "Optical vibrations at Γ, without the longitudinal shift, run from 141 to 850 cm⁻¹, and number 27. The lowest one's kinetic energy is 74% O and 22% Nb, and the highest one's 98% O. With the field that a long polar wave brings, the polar vibrations reach 824 cm⁻¹ at most, so the highest frequency is still the 850 of one that isn't polar."]}, "run_times": {"this_calculation": ["Our DFT code, revPBE DFPT Γ-point phonons, permittivity and Born charges with their ground state (10 atoms, 108 k-points, 144-point k-mesh for the field's response in a reduced basis): 88 s on 4 vCPUs (AMD EPYC)."]}}